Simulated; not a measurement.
{"formula": "Sc5GeS5", "space_group": "C2/m", "property": "electron–phonon coupling and superconductivity", "method": {"name": "Harmonic phonons and their coupling to the electrons by linear response in r²SCAN, without spin–orbit coupling, and then the isotropic Eliashberg equations, with an assumed μ* of 0.13, the conventional value (arXiv:cond-mat/9604124), which we take at the phonons' root mean square energy", "program": "dft", "known_error": "In our tests on 39 superconductors it gave 0.3 to 5.5 times the measured transition temperature, and typically 1.3 times, on 20 its λ was typically 1.5 times the value inferred from experiment, and a few metals that hardly superconduct, or don't, got transitions of up to 12 K."}, "notes": ["The mesh of phonons stands for a supercell 12 Å wide. The electrons' smearing of 0.4 eV, with which the phonons were calculated, can hide a weak charge-density wave. For the sums over the Fermi surface, the phonons and their coupling were interpolated onto a much denser mesh.", "A transition temperature of zero means that none was found down to 0.1 K."], "caution": "Some of these results are doubtful; see the notes after them.", "values": {"electron_phonon_coupling_lambda": 0.18, "lambda_by_the_element_that_moves": {"Sc": 0.08, "Ge": 0.02, "S": 0.08}, "three_lowest_branches_share_of_lambda_percent": 7, "most_strongly_coupled_share_of_the_zone_that_gives_half_of_lambda_percent": 37, "superconducting_temperature_K": 0.0, "superconducting_temperature_at_other_mu_star_K": {"0.10": 0, "0.16": 0}, "superconducting_temperature_anisotropic_K": 0.0, "sommerfeld_coefficient_with_phonon_enhancement_mJ_per_K2_per_mol_of_formula_units": 6.5, "states_of_both_spins_at_fermi_level_per_eV_per_atom": 0.21, "plasma_energy_eV": 3.0, "root_mean_square_fermi_speed_1e6_m_per_s": 0.56, "coupling_weighted_logarithmic_mean_phonon_energy_meV": 27, "coupling_weighted_root_mean_square_phonon_energy_meV": 29, "lambda_times_mean_square_phonon_energy_meV2": 150, "phonon_energy_below_which_half_of_lambda_lies_meV": 30, "highest_phonon_energy_meV": 41}, "structure": {"cell": {"a": 11.769, "b": 5.256, "c": 7.438, "beta": 108.38}, "sites": [["Sc", "2a", 0, 0, 0], ["Sc", "4i", 0.3346, 0, 0.6621], ["Sc", "4i", 0.3384, 0, 0.176], ["Ge", "2b", 0, 0.5, 0], ["S", "2d", 0, 0.5, 0.5], ["S", "4i", 0.17, 0, 0.3333], ["S", "4i", 0.1718, 0, 0.8406]], "relaxed_in": "r²SCAN", "starting_structure": "a calculated one from the Alexandria database"}, "ground_state": {"method": "r²SCAN", "program": "dft", "energy_above_hull_meV_per_atom": 6, "magnetic_order": "none"}, "notes_on_the_results": {"notes": ["With an eighth of the points on the mesh for the Fermi surface, λ comes out within 1%. The full mesh's density of states is within 3% of the converged one. The phonons' own mesh wasn't refined. The phonons were calculated directly at none of the wavevectors that would double the primitive cell, so an instability there could be missed."]}, "run_times": {"this_property": ["r²SCAN single point (11 atoms, 36 k-points): 7 s on 4 vCPUs (AMD EPYC).", "r²SCAN single point (11 atoms, 450 k-points): 12 s on 16 vCPUs (AMD EPYC).", "r²SCAN relaxation (11 atoms, 200 k-points, 2 steps): 9 s on 16 vCPUs (AMD EPYC).", "r²SCAN DFPT electron–phonon coupling with its ground state, Boltzmann resistivity and Eliashberg equations (11 atoms, 243 k-points, 9-point q-mesh, 4,608-point fine k- and q-mesh): 43 min on 60 vCPUs (Intel Xeon).", "Together these used 43 vCPU-hours."]}}